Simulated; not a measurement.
{"formula": "Cu2HfTe2S", "space_group": "C2/m", "property": "Bader charges", "method": {"name": "r²SCAN, with Bader's analysis of the density", "program": "our DFT code", "known_error": "In our tests on over 100 crystals, our DFT code's and VASP's mean charges of an element differed by 0.01 e in the median, and by about 0.3 e at most, in perchlorates, where our DFT code's match a calculation with all the electrons."}, "notes": ["Sites are numbered by element in the order of the structure's list, and are given only where an element's atoms differ by 0.05 e or more.", "A Bader charge is not an oxidation state: in a salt it's usually smaller, and in an alloy it also counts how the atoms share the space.", "Our own script averages the atoms' charges, and gives any maximum of the density on a bond between two like atoms of a non-metal or metalloid to those atoms.", "The values leave out spin–orbit coupling.", "The remaining notes are on the crystal's structure and ground state.", "r²SCAN puts Cu's and Ag's filled d levels too high, so such a compound's gap is typically 0.6 to 1.1 eV too narrow, and can close."], "structure": {"cell": {"a": 20.422, "b": 3.977, "c": 7.238, "beta": 103.85}, "sites": [["Cu", "4i", 0.0536, 0, 0.1445], ["Cu", "4i", 0.2872, 0, 0.5806], ["Hf", "4i", 0.3565, 0, 0.9692], ["Te", "4i", 0.0689, 0, 0.7899], ["Te", "4i", 0.2511, 0, 0.2164], ["S", "4i", 0.403, 0, 0.6972]], "relaxed_in": "r²SCAN", "starting_structure": "a calculated one from the Open Quantum Materials Database"}, "values": {"mean_charges_e": {"Cu": 0.27, "Hf": 1.85, "Te": -0.74, "S": -0.91}, "charges_of_unlike_sites_e": {"Cu1": 0.3, "Cu2": 0.24, "Te1": -0.71, "Te2": -0.77}, "mean_basin_volumes_Å3": {"Cu": 14.4, "Hf": 14.2, "Te": 36.3, "S": 26.9}}, "ground_state": {"method": "r²SCAN", "program": "our DFT code", "energy_above_hull_meV_per_atom": 53, "magnetic_order": "none"}, "run_times": {"this_property": ["Our DFT code, r²SCAN single point with Bader charges (12 atoms, 405 k-points): 31 s on 16 vCPUs (AMD EPYC)."]}}